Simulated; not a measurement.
{"fragment": "SiH3CH3", "formula": "SiCH6", "covered_by": "Si*, 16 in the cell, or 13.7 a nm²", "face": "CoSi(100)", "about": "Part of a network of reactions for the thermal atomic layer deposition of CoSi on itself. The slab was cut from the crystal at rev-vdW-DF2's lattice (a = 4.419 Å), and is 7.5 Å thick, with its lowest 50% of atoms held and Co and Si outermost. In rev-vdW-DF2 it had the lowest surface energy, by only 1 to 3%, of 29 endings of 6 low-index faces that aren't polar, each in its smallest cell, at chemical potentials midway between those of the film's equilibria with its two neighbouring solids. In rev-vdW-DF2's tests of this slab with Cl, CO and an adatom, a finer k-mesh than the energies' moved an energy of adsorption by up to 0.008 eV (0.5%), a wider cell (where the site was the same) by 0.005 eV (0.3%), and more held layers by 0.01 eV (0.7%), where the percentages are of those energies' mean size. The clean slab has no moment in rev-vdW-DF2, but r²SCAN+rVV10 has a magnetic state that is 20 meV an atom lower, which isn't used.", "method": "Plane-wave PAW DFT in our DFT code. rev-vdW-DF2 made the structures and vibrations, from starts that learned potentials proposed, and r²SCAN+rVV10, optB88-vdW and RPBE are single points on those structures. optB88-vdW is close kin to rev-vdW-DF2, so their agreement shows little. RPBE has no dispersion, so it binds large fragments too weakly, to the slab and to each other. A star marks what is adsorbed. Energies are electronic, with no zero-point energy unless they say so. PET-MAD ran with D3 dispersion. The slab is Co48Si48, with its lowest 48 atoms held, in a cell of 1.17 nm² by 27.5 Å, with a dipole correction. Its k-mesh is 2×2 shifted for structures and 3×3 for energies, which are extrapolated from a Gaussian smearing of 0.2 eV. Each energy had a search for lower electronic states. rev-vdW-DF2's also tested for a magnet, and the other methods have spin only where it found one. In a bond or a structure the slab's atoms are marked (s) and the layer's (l), and z is from the slab's highest atom under the layer alone. Atoms count as bonded within 1.22 times the sum of their covalent radii plus 0.1 Å, and hollows of different stacking aren't told apart. Wavenumbers are with the slab held still, so by the reduced mass the stretch of a bond to one of its atoms is too low, by up to about half where that atom is much the lighter. The layer is held still too, so the stretch of a heavy atom's bond to one of its light atoms can be several times too low. The layer serves as the surface. Its atoms stay near their places in the lowest arrangement found in which all touch the slab, and none of the slab's moves by over about 1.8 Å. Each energy is taken against that layer alone. Whatever the equation names is added to the whole layer. Whether such a layer would form, or last at a process's temperature, isn't tested here.", "the_layer_alone_in_rev-vdW-DF2": {"copies_by_their_bonds": {"Si to 1 Co and 1 Si": 6, "Si to 2 Co and 1 Si": 3, "Si to 1 Co": 2, "Si to 2 Co and 2 Si": 2, "Si to 1 Si": 2, "Si to 2 Co and 3 Si": 1}, "contacts_of_bonding_length_between_copies": {"Si–Si": 22}}, "known_errors": ["Against 9 binding energies of H, O and small molecules on Ru, Rh and Ir, derived from measurements, the mean absolute error was 0.33 eV (29% of the mean size) in rev-vdW-DF2, 0.49 (43%) in r²SCAN+rVV10, 0.33 (29%) in optB88-vdW and 0.29 (25%) in RPBE. In rev-vdW-DF2, all of them were too strong. RPBE's error is mostly that of NH₃ and two alkanes, which it binds too weakly or not at all. In rev-vdW-DF2, 7 differences between them of over 0.2 eV (0.61 on average) were 25% off, and 100% had the right sign. So rev-vdW-DF2 missed our pass mark (0.2 eV and 25%, with differences under 50% off and 85% right in sign). Trends between faces are barely tested. No measured case had a halogen, a precursor or a large ligand, or was on Mo or a compound.", "That check is of clean faces. Among spectators only two values were checked, water's binding among O on Ru and CO's barrier to burning among O on Rh (with 0.44 of a layer, against the measured 0.5), and the mean absolute error was 0.18 eV (20% of the mean size) in rev-vdW-DF2, 0.33 (37%) in r²SCAN+rVV10, 0.18 (21%) in optB88-vdW and 0.27 (30%) in RPBE. These are too few for a pass.", "A lower arrangement may exist. A fragment that is no step's reactant has seldom had such a start.", "Of 161 random states and tops on covered faces, a search twice as long from another seed found one lower by over 0.1 eV for 29 (18%), by 1.12 eV at most, and only a higher one for 25. It found one for 1 of the 2 that had none.", "In 14 random cases with no spin in the narrower cells, VASP's r²SCAN+rVV10 gave the saddles' heights over their two ends within 0.008 eV of this program's on average (1.0% of their mean size), and 0.04 eV at worst."], "search": "The learned potential PET-MAD relaxed 40 starts, and then 16 changes to the lowest. The starts brought the free molecule down onto the layer, so a lower form may lie behind a barrier. Another learned potential relaxed the lowest again, with more starts. DFT relaxed 5 of the proposed structures.", "reaction": "SiH3CH3(g) → SiH3CH3*", "its_energy_eV": {"covered": {"rev-vdW-DF2": -0.33, "r²SCAN+rVV10": -0.33, "optB88-vdW": -0.41, "RPBE": 0.19, "range": "0.60 eV, 190% of their mean size (0.08 eV without RPBE)", "signs": "differ, but only by RPBE's"}, "clean": {"rev-vdW-DF2": -1.22, "r²SCAN+rVV10": -1.47, "optB88-vdW": -1.11, "RPBE": -0.52}}, "rise_from_the_clean_face_eV": {"rev-vdW-DF2": 0.88, "r²SCAN+rVV10": 1.15, "optB88-vdW": 0.7, "RPBE": 0.71, "range": "0.45 eV, 52% of their mean size (0.45 eV without RPBE)", "signs": "agree"}, "in_rev-vdW-DF2": {"bonded": "no bond to the slab", "bonded_on_the_clean_face": "Si to 1 Co and 1 Si; H to 1 Si; H to 1 Co", "bonds_to_the_slab_Å": "none, and the nearest contact is 3.16 Å", "own_bonds_Å": {"C1–H2": 1.1, "C1–H3": 1.1, "C1–H4": 1.1, "C1–Si5": 1.88, "Si5–H6": 1.5, "Si5–H7": 1.5, "Si5–H8": 1.5}, "bader_charge_e": -0.05, "bader_charges_e": {"C1": -0.72, "H2": 0.01, "H3": 0.01, "H4": 0.01, "Si5": 2.66, "H6": -0.67, "H7": -0.67, "H8": -0.68}, "work_function_eV": {"the_layer_alone": 4.54, "with_it": 4.49}, "wavenumbers_cm-1": "37 47 52 57 72 102 206 501 506 684 848 853 901 911 924 1239 1404 1405 2131 2135 2143 2938 3012 3021", "structure_Å": "C1 0.00 0.00 4.96; H2 0.65 -0.12 4.08; H3 -0.21 1.07 5.09; H4 0.55 -0.35 5.85; Si5 -1.59 -0.97 4.74; H6 -1.30 -2.43 4.51; H7 -2.46 -0.85 5.95; H8 -2.36 -0.47 3.56"}, "notes": ["SiH3CH3* is bound differently on the clean face (Si to 1 Co and 1 Si; H to 1 Si; H to 1 Co), so the two faces' values are of unlike states."], "doubts": ["Some of these results are doubtful; see the notes after them."], "notes_on_the_results": {"doubts": ["On PET-MAD 10 of 40 starts of SiH3CH3* on the clean face broke up, so it may split as it lands. Its state is only the lowest that stayed whole."]}, "run_times": ["a search for a fragment's layers with the learned potential PET-MAD (120 atoms): 4,148 s on 16 vCPUs (AMD EPYC).", "anneals by molecular dynamics, and relaxations with a learned potential, and not DFT (112 atoms): 157 s on one shared H100.", "relaxations with a learned potential, and not DFT, 2 runs (112 to 120 atoms): 2 to 18 s each on one shared H100.", "rev-vdW-DF2 relaxation of a slab in our DFT code, 9 runs (112 to 120 atoms): 84 to 802 s each on 16 vCPUs (AMD EPYC, Intel Xeon).", "rev-vdW-DF2 single point on a slab in our DFT code, with a search for lower electronic states, 4 runs (112 to 120 atoms): 28 to 774 s each on 16 vCPUs (AMD EPYC, Intel Xeon).", "a search for a fragment's poses with the learned potential PET-MAD (120 atoms): 363 s on 16 vCPUs (Intel Xeon).", "r²SCAN+rVV10 single point on a slab in our DFT code, with a search for lower electronic states, 2 runs (112 to 120 atoms): 271 to 335 s each on 16 vCPUs (Intel Xeon).", "optB88-vdW single point on a slab in our DFT code, with a search for lower electronic states, 2 runs (112 to 120 atoms): 52 to 57 s each on 16 vCPUs (AMD EPYC).", "RPBE single point on a slab in our DFT code, with a search for lower electronic states, 2 runs (112 to 120 atoms): 69 to 97 s each on 16 vCPUs (AMD EPYC, Intel Xeon).", "rev-vdW-DF2 force constants of an adsorbate by finite differences in our DFT code, 2 runs (120 atoms): 524 to 648 s each on 16 vCPUs (Intel Xeon)."]}